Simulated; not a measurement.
{"formula": "La5CoAl2", "space_group": "Pbam", "property": "optical response and colour of a metal", "method": {"name": "r²SCAN", "program": "dft", "known_error": "In our tests on 21 metals, its reflectance near 633 nm missed the measured one by 4 percentage points in the median, but by 19 to 28 in copper, TiN and AuAl₂, and in an earlier test by 38 in VN."}, "notes": ["The spectrum is that of independent particles, without local fields or spin–orbit coupling. The free electrons' damping isn't calculated, but taken as 0.1 eV. The transitions between bands are smeared by 0.1 eV, and their lifetimes, which would smooth peaks and dips, are left out.", "A reflectance is a flat surface's at normal incidence, and the colour is that of its mirror reflection in daylight. They and ε are means over polarisations. The film is free-standing and has that mean ε, and the sunlight is AM1.5G. The sphere is far smaller than the wavelength, and a value for a range is a mean over photon energy. The dip is the lowest clear local minimum from 390 to 750 nm, and its place is only rough.", "r²SCAN misplaces the f levels of La, so the transitions from or to them are unreliable.", "The lowest plasmon is taken as the first energy at which ε₁ rises through zero with an ε₂ under 2, or under 5 if that zero is sharp. The strongest peak of energy loss can lie far higher. Over 8 eV ε₁ often grazes zero, so the plasmon can be many eV wide, and another zero could have counted. Its energy hasn't been tested against measurement.", "The remaining notes are on the crystal's structure and ground state.", "r²SCAN puts the magnetic metals Cr, Fe and Co too low in energy beside many of their compounds, so one that has been made can seem unstable, most of all where that element is among its competing phases."], "values": {"unscreened_plasma_energy_of_free_electrons_eV": 2.09, "least_unscreened_plasma_energy_over_polarisations_eV": 1.78, "polarisation_of_plasmon_and_onset": "along b", "lowest_plasmon_eV": 11.77, "interband_onset_eV": null, "reflectance_percent": {"450 nm": 60, "550 nm": 58, "633 nm": 56, "650 nm": 57}, "permittivity_at_633_nm": {"ε1": -2.4, "ε2": 21}, "dip_in_reflectance": {"wavelength_nm": 610, "reflectance_percent": 56}, "interband_ε2": {"0.5 eV": 81, "0.75 eV": 51, "1 eV": 36, "1.25 eV": 34, "1.5 eV": 26, "2 eV": 21, "3 eV": 9.7, "5 eV": 5.1}, "plasmonic_quality_−ε1/ε2_at_633_nm": 0.11, "colour_CIELAB": {"L*": 81, "a*": -1, "b*": -2, "C*": 2}, "sunlight_absorbed_by_an_opaque_piece_percent": 40, "daylight_through_a_10_nm_film_percent": 21, "width_of_hyperbolic_range_eV": 0.0, "absorption_of_a_small_sphere_in_water_um2_per_um3": {"400 to 700 nm": 17, "700 to 1350 nm": 5.0}, "mean_interband_ε2_from_800_to_2500_nm": 43}, "structure": {"cell": {"a": 8.118, "b": 12.046, "c": 4.896}, "sites": [["La", "2a", 0, 0, 0], ["La", "4g", 0.1276, 0.307, 0], ["La", "4h", 0.185, 0.573, 0.5], ["Co", "2c", 0, 0.5, 0], ["Al", "4h", 0.0793, 0.8369, 0.5]], "relaxed_in": "r²SCAN", "starting_structure": "a calculated one from the Alexandria database"}, "ground_state": {"method": "r²SCAN", "program": "dft", "energy_above_hull_meV_per_atom": 73, "magnetic_order": "none"}, "notes_on_the_results": {"notes": ["The free electrons' plasma energy is 2.09 eV (1.8 along a, 2.2 along b and 2.2 along c). The plasmon is given for light polarised along b, where the crystal conducts best. That polarisation's ε₁ first rises through zero at 0.14 eV, but with an ε₂ of 262 that is too damped to count as a plasmon. The lowest zero that is sharp, or has little loss, is the plasmon at 11.77 eV.", "For light polarised along b, the ε₂ of the transitions between bands is already over 1 at 0.3 eV, the lowest energy that is looked at, so no onset is given. A clear window, in which it stays under 1 just above the plasmon, is looked for only where the plasmon lies under 5 eV.", "At 633 nm, depending on the polarisation, it reflects 57% along a, 61% along b and 51% along c, a contrast of 10 points.", "The absorption of a small sphere of it in water has no strong, clear peak between 0.5 and 5 eV, but rises to 101 μm² per μm³ by 5 eV. The sphere's plasmon needs ε₁ near −3.5 and a small ε₂.", "From 0.3 eV, the lowest energy that is looked at, to 1.88 eV, ε₁ is negative for one polarisation and positive for another, and that is the widest of several such stretches. But to count as hyperbolic it has to be larger in size than ε₂ in both, and no such range is 0.05 eV wide. Within that stretch it comes nearest at 0.89 eV, where ε is 12 + 35i along a, −18 + 51i along b and −6.3 + 38i along c."]}, "run_times": {"this_property": ["r²SCAN single point with independent-particle optics (16 atoms, 126 k-points, 63-point k-mesh for the optics, 339 bands, k·p interpolation between the k-points): 71 s on 16 vCPUs (AMD EPYC)."]}}